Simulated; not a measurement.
{"step": "hfac* → CF3C(O)CC(CF3)O* + H*", "abbreviations": {"hfac": "hexafluoroacetylacetonate, C5HO2F6"}, "face": "Ir(111)", "about": "Part of a network of reactions for the thermal atomic layer deposition of Ir on itself. The slab was cut from the crystal at rev-vdW-DF2's lattice (a = 3.859 Å), and is 11.1 Å thick, with its lowest 67% of atoms held. In rev-vdW-DF2's tests of this slab with Cl, CO and an adatom, a finer k-mesh than the energies' moved an energy of adsorption by up to 0.02 eV (1.0%), a wider cell (where the site was the same) by 0.05 eV (2.3%), and more held layers by 0.06 eV (2.9%), where the percentages are of those energies' mean size.", "method": "Plane-wave PAW DFT in our DFT code. rev-vdW-DF2 made the structures and vibrations, from starts that learned potentials proposed, and r²SCAN+rVV10, optB88-vdW and RPBE are single points on those structures. optB88-vdW is close kin to rev-vdW-DF2, so their agreement shows little, and RPBE has no dispersion, so it binds large fragments too weakly. A star marks what is adsorbed. Each fragment is alone in its cell on a clean face, where a film that grows is crowded and rough. Energies are electronic, with no zero-point energy unless they say so. The slab is Ir150, with its lowest 100 atoms held, in a cell of 1.61 nm² by 30 Å, with a dipole correction. Its k-mesh is 2×2 shifted for structures and 3×3 shifted for energies, which are extrapolated from a Gaussian smearing of 0.2 eV. Each energy had a search for lower electronic states. rev-vdW-DF2's also tested for a magnet, and the other methods have spin only where it found one. Wavenumbers are with the slab held still, so by the reduced mass the stretch of a bond to one of its atoms is too low, by up to about half where that atom is much the lighter. Reactants and products are each at their lowest found, and apart, from runs that aren't among those timed here. Atoms count as bonded within 1.22 times the sum of their covalent radii plus 0.1 Å, and hollows of different stacking aren't told apart.", "search": "The learned potential PET-MAD began 18 scans and 40 guesses with the bonds half made, and refined the lowest, which it also tried at 24 other places. Another learned potential climbed from 32 copies of the lowest tops. DFT tried 4 of the lowest paths, and a lower one may exist. Moves between sites and conformers are taken to be faster than the step. One calculator jumped between all these structures, which is the likely cause of any warning on its trajectory's energy.", "known_errors": ["Against 15 barriers of small molecules on Ru, Rh, Ir and NiAl, derived from measurements (three are those of functionals that match molecular beams, one of them RPBE), the mean absolute error was 0.41 eV (46% of the mean size) in rev-vdW-DF2, 0.50 (55%) in r²SCAN+rVV10, 0.35 (39%) in optB88-vdW and 0.16 (18%) in RPBE. On average rev-vdW-DF2 put the 7 from the gas 0.56 eV (77%) too low, the 5 splittings on the surface 0.29 eV (31%) too low and the 3 recombinations 0.28 eV (22%) too high. In rev-vdW-DF2, 29 differences between them of over 0.2 eV (0.87 on average) were 58% off, and 86% had the right sign. So rev-vdW-DF2 missed our pass mark (0.2 eV and 25%, with differences under 50% off and 85% right in sign). RPBE met it. Trends between faces are barely tested. No measured case had a halogen, a precursor or a large ligand, or was on Mo or a silicide.", "A random 162 steps were searched again on PET-MAD alone, about three times as hard and from another seed. In rev-vdW-DF2 its top was over 0.1 eV lower (about 14% of a typical barrier) in 24, and that much higher in 11. Only 10 of the lower ones were converged saddles that lead to the products, and those were at most 0.5 eV lower.", "As a test of the program alone, VASP made r²SCAN+rVV10 single points on the same structures for 1099 steps of smaller fragments without spin. Its barriers differed from our DFT code's by a mean 0.004 eV (0.6% of their mean size), and by at most 0.03."], "outcome": "The top is a saddle that was converged on DFT's forces, with a negative curvature along its mode. DFT relaxations from its two sides gave the structures before and after it. Those could stop at 0.05 eV/Å, so either may be a shelf and no true minimum.", "top_above_the_reactants_eV": {"rev-vdW-DF2": 0.68, "r²SCAN+rVV10": 0.7, "optB88-vdW": 0.78, "RPBE": 0.65, "range": "0.13 eV, 19% of their mean size (0.10 eV without RPBE)"}, "reaction_energy_eV": {"rev-vdW-DF2": -0.09, "r²SCAN+rVV10": -0.07, "optB88-vdW": -0.1, "RPBE": -0.44, "range": "0.37 eV, 211% of their mean size (0.03 eV without RPBE)", "signs": "agree"}, "rates": {"about": "By transition-state theory, at kT/h over the highest in free energy of the top and the two sides, with no tunnelling, diffusion or count of equivalent paths. Where two fragments meet, a constant is per site, and is to be multiplied by both coverages. The adsorbate's atoms vibrate harmonically on a rigid slab, with imaginary modes and those under 50 cm⁻¹ raised to that, which understates the entropy of what is loosely bound.", "°C": [200, 300, 400], "forward": {"rev-vdW-DF2_zero_point_change_to_the_top_eV": -0.17, "rev-vdW-DF2_prefactor_over_the_top_at_300_°C_per_s": "1.4e+13", "log10_rate_constant_per_s": {"rev-vdW-DF2": [7.6, 8.6, 9.4], "r²SCAN+rVV10": [7.4, 8.5, 9.3], "optB88-vdW": [6.5, 7.8, 8.6], "RPBE": [7.9, 8.9, 9.6], "range": [1.4, 1.1, 1.0], "range_without_RPBE": [1.1, 0.8, 0.8]}}, "backward": {"rev-vdW-DF2_zero_point_change_to_the_top_eV": -0.07, "rev-vdW-DF2_prefactor_over_the_top_at_300_°C_per_s": "2.6e+12", "log10_rate_constant_per_s": {"rev-vdW-DF2": [5.0, 6.3, 7.2], "r²SCAN+rVV10": [5.0, 6.3, 7.3], "optB88-vdW": [3.9, 5.4, 6.4], "RPBE": [1.6, 3.5, 4.8], "range": [3.4, 2.8, 2.5], "range_without_RPBE": [1.1, 0.9, 0.9]}}}, "in_rev-vdW-DF2": {"apart": {"hfac*": "O to 1 Ir; C to 1 Ir (×3); O to 2 Ir", "H*": "H to 1 Ir", "CF3C(O)CC(CF3)O*": "O to 1 Ir (×2); C to 2 Ir"}, "along_the_path": {"before": {"eV_against_the_top_on_the_structures_mesh": -0.39, "parting_C3–H4_Å": 1.12, "bonded": "O to 1 Ir (×2); C to 1 Ir (×3)"}, "top": {"eV_against_the_top_on_the_structures_mesh": 0.0, "parting_C3–H4_Å": 1.54, "bonded": "O to 1 Ir (×2); C to 1 Ir (×2); C to 2 Ir; H to 1 Ir"}, "after": {"eV_against_the_top_on_the_structures_mesh": -0.39, "parting_C3–H4_Å": 2.47, "bonded": "O to 1 Ir (×2); C to 1 Ir (×2); C to 2 Ir; H to 1 Ir"}}, "at_the_top": {"bonds_to_the_slab_Å": {"O1–Ir(s)": [2.03], "C2–Ir(s)": [2.23], "C3–Ir(s)": [2.1, 2.22], "H4–Ir(s)": [1.67], "C5–Ir(s)": [2.11], "O6–Ir(s)": [2.06]}, "own_bonds_Å": {"O1–C2": 1.34, "C2–C3": 1.47, "C3–C5": 1.53, "C5–O6": 1.37, "C5–C7": 1.54, "C7–F8": 1.35, "C7–F9": 1.35, "C7–F10": 1.36, "C2–C11": 1.54, "C11–F12": 1.35, "C11–F13": 1.36, "C11–F14": 1.34}, "bader_charge_e": -1.08, "bader_charges_e": {"O1": -0.96, "C2": 0.6, "C3": -0.21, "C5": 0.53, "O6": -0.9, "C7": 1.76, "F8": -0.61, "F9": -0.63, "F10": -0.64, "C11": 1.79, "F12": -0.61, "F13": -0.63, "F14": -0.63}, "work_function_eV": {"clean": 5.75, "with_it": 6.08}, "d_band_centre_of_the_bonded_atoms_when_clean_eV": -2.13, "largest_move_of_a_slab_atom_Å": 0.18, "wavenumbers_cm-1": "864i 42 53 57 68 72 87 137 181 182 201 231 247 300 315 387 404 464 478 504 511 526 560 580 583 628 668 675 727 733 810 978 1024 1063 1077 1087 1110 1127 1173 1205 1244 1886", "structure_Å": "O1 0.00 0.00 2.02; C2 0.68 1.15 2.12; C3 2.07 1.22 1.67; H4 2.62 -0.22 1.83; C5 3.15 2.26 1.96; O6 2.77 3.57 2.00; C7 4.06 1.96 3.16; F8 3.39 2.16 4.32; F9 5.15 2.74 3.18; F10 4.47 0.66 3.17; C11 0.09 1.99 3.27; F12 0.35 1.37 4.44; F13 -1.26 2.05 3.14; F14 0.55 3.25 3.34; Ir(s) -0.32 -0.39 0.05; Ir(s) 0.94 1.99 0.07; Ir(s) 2.50 -0.36 0.17; Ir(s) 3.91 2.00 0.01; Ir(s) 2.46 4.32 0.11"}}, "notes": ["Whatever has over nine atoms other than H is in a wider cell than the rest. Each energy is taken against its own cell's clean slab."], "run_times": ["a search for a fragment's poses with the learned potential PET-MAD (164 atoms): 2,078 s on 16 vCPUs (Intel Xeon).", "a search for a step's saddles with the learned potential PET-MAD (164 atoms): 2,044 s on 16 vCPUs (AMD EPYC).", "rev-vdW-DF2 search for a saddle and its ends in our DFT code, with the learned potential PET-MAD choosing the steps, 2 runs (164 atoms): 2,738 to 5,471 s each on 16 vCPUs (Intel Xeon).", "rev-vdW-DF2 relaxation of a slab in our DFT code (150 atoms): 177 s on 16 vCPUs (AMD EPYC).", "a run of our DFT code that needed more memory, 2 runs (150 to 164 atoms): 260 to 276 s each on 16 vCPUs (AMD EPYC).", "rev-vdW-DF2 single point on a slab in our DFT code, with a search for lower electronic states, 2 runs (150 to 164 atoms): 704 to 962 s each on 32 vCPUs (AMD EPYC).", "r²SCAN+rVV10 single point on a slab in our DFT code, with a search for lower electronic states, 2 runs (150 to 164 atoms): 475 to 1,900 s each on 16 vCPUs (AMD EPYC, Intel Xeon).", "optB88-vdW single point on a slab in our DFT code, with a search for lower electronic states, 2 runs (150 to 164 atoms): 189 to 944 s each on 16 vCPUs (AMD EPYC, Intel Xeon).", "RPBE single point on a slab in our DFT code, with a search for lower electronic states, 2 runs (150 to 164 atoms): 123 to 177 s each on 16 vCPUs (AMD EPYC).", "rev-vdW-DF2 single point on a slab in our DFT code, with a search for lower electronic states (150 atoms): 111 s on 16 vCPUs (AMD EPYC).", "searches for saddles and their ends with a learned potential, and not DFT (164 atoms): 24 s on one shared H100.", "rev-vdW-DF2 force constants of an adsorbate by finite differences in our DFT code, 3 runs (164 atoms): 1,434 to 1,605 s each on 16 vCPUs (AMD EPYC)."]}